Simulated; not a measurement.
{"material": "ZrO2 with Ga on 6.25% of the cation sites and compensating vacancies on 1.56% of the O sites, as a (111) film at 0% biaxial strain", "wanted": "its permittivity, stiffness and piezoelectric constants", "series": ["Fluorite oxides with 2 Ga on cation sites and 1 anion vacancy, in a cell of 32 formula units, as a (111) film at 0% strain: the host changes", "ZrO2 with 2 X on cation sites and 1 anion vacancy, in a cell of 32 formula units, as a (111) film at 0% strain: the element X changes", "ZrO2 with 2n Ga on cation sites and n anion vacancies, in a cell of 32 formula units, as a (111) film at 0% strain: the number n changes", "ZrO2 with 2 Ga on cation sites and 1 anion vacancy, in a cell of 32 formula units, as a (111) film: the strain changes"], "method": "Plane-wave PAW DFT in our DFT code, at 0 K, in a neutral periodic cell of 32 formula units, Zr30Ga2O63, with a smooth cutoff centred at 570 eV (510 in HSE06). Structures were searched with the learned potential PET-MAD, and relaxed on the forces of r²SCAN+rVV10. The cations are in one fixed quasi-random arrangement. Vacancies and guest anions are on the lowest sites that a search of each stress-free phase found. The search for the tetragonal phase leans against forms in which Hf and Zr lose their eighth bond, so such a form can lie lower. The film is a bulk cell with no surfaces, whose plane is held at this strain from the same composition's stress-free polar phase (positive is tensile). It can stretch and shear out of that plane. The other phases are clamped to that plane, each in the lowest of the orientations that fit it best. One that wasn't found may last in an orientation that fits less well. Values in r²SCAN, PBEsol and LDA are each relaxed again in that functional, on its own lattice. Gaps are between the last filled and the first empty level on four k-points that include Γ, after a search for lower electronic states, and HSE06's are on the r²SCAN+rVV10 structures. Optical permittivities and Born charges are by perturbation theory, on k-points that our DFT code refines. The ions' harmonic response, the stiffness and the Berry phases are by finite differences on the k-point (¼, ¼, ¼).", "definitions": "Permittivities are relative and at fixed strain, stiffnesses are at fixed field, and piezoelectric constants are the proper ones. All are those of one domain, with no part from moving walls, hopping defects or a change of phase. Axes 1, 2 and 3 are x, y and z, which lie along or near each cell's a, b and c. In the polar phase a is the long axis, and c points along the polarisation as counted from the fluorite structure. The tetragonal phase has a cell like the fluorite's, and its fourfold axis is that of its largest shift, which is usually a. d33f is along the normal of the film, with the plane across it clamped. A mean is a third of the trace. Stiffnesses are the slopes of the stress in the strained state, and C13 is that of σ3. The effective polar frequency is that at which one vibration with all the Born charges' strength would give the ions' part of the permittivity. The shifts are means along axis 3, for a field or a strain along it, and linearity is tested only there. Coordinations are Hoppe's effective ones.", "known_errors": ["Mean errors of r²SCAN+rVV10 against measurements at room temperature, with marks that were set beforehand: monoclinic and polar fluorites' static permittivity, 17% on 4 values (mark 25%); bulk yttria-stabilised zirconia's static permittivity, 21% on 4 values (mark 20%) and 44% on 1 change with doping, which misses; doped tetragonal and cubic films' static permittivity, 41% on 6 values (mark 25%), which misses; yttria-stabilised zirconia's optical permittivity, 9% on 1 value (mark 10%).", "For HfO2 and its alloys alone, the sizes were off by these amounts: static permittivity −31 to +145% (8 values).", "For ZrO2 and its alloys alone, the sizes were off by these amounts: static permittivity −11 to +27% (6 values); optical permittivity +9% (1 value).", "Laboratories differ by up to about half on these permittivities. Stiffnesses, piezoelectric constants, strained films and uncompensated vacancies weren't checked against measurements.", "Against denser k-meshes, in one or two doped cells, the semilocal permittivities, stiffnesses and e33 moved by 0.2% at most, and the shears' e by under 2%, but the one k-point splits tetragonal HfO2's two equal principal values by up to 6%.", "In 16 polar cells VASP, along our DFT code's patterns of shifts, differed on average by 2.9% in the ions' part of ε33, 3.7% in e33 and 0.6% in C33.", "In 3 doped hafnias, the standard deviation between two or three quasi-random arrangements was 0 to 2% in the monoclinic phase's mean static permittivity, 1 to 5% in the polar one's, 18 to 39% in the tetragonal one's and 7 to 43% in e33.", "In 5 doped zirconias, the standard deviation between two or three quasi-random arrangements was 0 to 1% in the monoclinic phase's mean static permittivity, 1 to 10% in the polar one's, 2 to 7% in the tetragonal one's and 3 to 32% in e33."], "phases": {"polar orthorhombic (Pca2₁)": {"mean_static_permittivity": {"r²SCAN+rVV10": 28.2, "r²SCAN": 28.8, "PBEsol": 29.2, "LDA": 28.2}, "static_permittivity_normal_to_the_film": {"r²SCAN+rVV10": 29.8, "r²SCAN": 30.5, "PBEsol": 30.9, "LDA": 29.8}, "static_permittivity_11_22_33": {"r²SCAN+rVV10": [21.2, 27.7, 35.6], "r²SCAN": [21.5, 28.9, 36.2], "PBEsol": [22.5, 29.2, 35.9], "LDA": [21.4, 27.5, 35.6]}, "mean_optical_permittivity": {"r²SCAN+rVV10": 4.98, "r²SCAN": 4.96, "PBEsol": 5.44, "LDA": 5.42}, "e33_C_per_m2": {"r²SCAN+rVV10": -1.41, "r²SCAN": -1.21, "PBEsol": -1.31, "LDA": -1.48}, "e31_C_per_m2": {"r²SCAN+rVV10": -1.3, "r²SCAN": -1.59, "PBEsol": -1.1, "LDA": -0.39}, "e32_C_per_m2": {"r²SCAN+rVV10": -2.02, "r²SCAN": -1.99, "PBEsol": -1.87, "LDA": -1.72}, "e15_C_per_m2": {"r²SCAN+rVV10": -0.2, "r²SCAN": -0.26, "PBEsol": -0.22, "LDA": -0.08}, "e24_C_per_m2": {"r²SCAN+rVV10": 0.99, "r²SCAN": 0.99, "PBEsol": 1.01, "LDA": 1.08}, "d33f_pm_per_V": {"r²SCAN+rVV10": -3.79, "r²SCAN": -4.68, "PBEsol": -3.44, "LDA": -2.06}, "C11_C22_C33_GPa": {"r²SCAN+rVV10": [321, 379, 387], "r²SCAN": [301, 375, 386], "PBEsol": [315, 366, 372], "LDA": [348, 391, 389]}, "C23_C13_C12_GPa": {"r²SCAN+rVV10": [130, 102, 128], "r²SCAN": [129, 94, 117], "PBEsol": [128, 103, 129], "LDA": [137, 120, 149]}, "C44_C55_C66_GPa": {"r²SCAN+rVV10": [71, 61, 98], "r²SCAN": [70, 54, 91], "PBEsol": [66, 58, 94], "LDA": [69, 64, 103]}, "gap_eV": {"r²SCAN+rVV10": 4.03, "r²SCAN": 4.05, "PBEsol": 3.58, "LDA": 3.6, "HSE06": 5.14}, "lattice_constants_A": {"r²SCAN+rVV10": [5.264, 5.05, 5.071], "r²SCAN": [5.285, 5.059, 5.085], "PBEsol": [5.25, 5.039, 5.06], "LDA": [5.199, 5.007, 5.02]}, "what_explains_them_in_r²SCAN+rVV10": {"volume_per_cation_site_A3": 33.7, "density_g_per_cm3": 5.981, "by_element": {"Ga": {"coordination": 4.9, "bond_A": 1.956, "bader_charge_e": 2.01, "mean_born_charge_e": 3.5, "shift_against_O_pm_per_MV_per_cm": 1.23, "shift_against_O_pm_per_percent_of_strain": -1.43}, "Zr": {"coordination": 6.6, "bond_A": 2.138, "bader_charge_e": 2.69, "mean_born_charge_e": 5.34, "shift_against_O_pm_per_MV_per_cm": 1.35, "shift_against_O_pm_per_percent_of_strain": -1.02}, "O": {"coordination": 3.3, "bond_A": 2.126, "bader_charge_e": -1.34, "mean_born_charge_e": -2.65}}, "mean_stress_in_the_plane_GPa": -0.3, "anions'_mean_polar_shift_A": 0.238, "vacancies'_and_guest_anions'_sites": [{"what": "anion vacancy", "bonded_sites": ["Ga", "Zr", "Zr"], "nearest_dopant_A": 2.1}], "effective_polar_frequency_per_cm": 280, "ions'_part_of_the_permittivity_33": {"linear": 30.7, "between fields of ±1 MV/cm": 30.9}, "with_the_ions_clamped": {"e33_C_per_m2": 0.58, "C33_GPa": 432}, "ions'_part_of_e33_C_per_m2": {"linear": -1.99, "between strains of ±0.5%": -2.0}}}, "tetragonal (P4₂/nmc)": {"orientation": "It has its fourfold axis at about 55° to the film's normal.", "mean_static_permittivity": {"r²SCAN+rVV10": 42.6, "r²SCAN": 47.9, "PBEsol": 45.6, "LDA": 37.4}, "static_permittivity_normal_to_the_film": {"r²SCAN+rVV10": 40.8, "r²SCAN": 44.6, "PBEsol": 43.5, "LDA": 36.1}, "static_permittivity's_principal_values": {"r²SCAN+rVV10": [19.1, 52.6, 56.1], "r²SCAN": [19.0, 58.2, 66.4], "PBEsol": [20.5, 56.4, 60.0], "LDA": [21.0, 44.2, 47.0]}, "mean_optical_permittivity": {"r²SCAN+rVV10": 5.02, "r²SCAN": 4.99, "PBEsol": 5.49, "LDA": 5.49}, "gap_eV": {"r²SCAN+rVV10": 4.39, "r²SCAN": 4.37, "PBEsol": 3.95, "LDA": 4.0, "HSE06": 5.51}, "lattice_constants_A": {"r²SCAN+rVV10": [5.206, 5.07, 5.078], "r²SCAN": [5.231, 5.082, 5.089], "PBEsol": [5.186, 5.059, 5.068], "LDA": [5.123, 5.022, 5.033]}, "share_of_Hf_and_Zr_with_eight_bonds_of_those_that_vacancies_allow": {"r²SCAN+rVV10": 0.95, "r²SCAN": 0.95, "PBEsol": 0.95, "LDA": 0.99}, "what_explains_them_in_r²SCAN+rVV10": {"angles_deg": [89.8, 90.6, 90.4], "volume_per_cation_site_A3": 33.51, "density_g_per_cm3": 6.016, "by_element": {"Ga": {"coordination": 4.0, "bond_A": 1.896, "bader_charge_e": 1.98, "mean_born_charge_e": 3.31, "shift_against_O_pm_per_MV_per_cm": 1.23}, "Zr": {"coordination": 6.5, "bond_A": 2.147, "bader_charge_e": 2.69, "mean_born_charge_e": 5.39, "shift_against_O_pm_per_MV_per_cm": 2.04}, "O": {"coordination": 3.2, "bond_A": 2.128, "bader_charge_e": -1.34, "mean_born_charge_e": -2.67}}, "mean_stress_in_the_plane_GPa": 1.1, "anions'_mean_tetragonal_shift_along_a_b_c_A": [0.28, 0.0, 0.05], "vacancies'_and_guest_anions'_sites": [{"what": "anion vacancy", "bonded_sites": ["Ga", "Zr", "Zr", "Zr"], "nearest_dopant_A": 2.4}], "effective_polar_frequency_per_cm": 221, "ions'_part_of_the_permittivity_33": {"linear": 49.1, "between fields of ±1 MV/cm": 49.1}}}, "monoclinic (P2₁/c)": {"not_found": "It relaxed to a structure nearer to the tetragonal phase. It ended 0.22 Å rms from the pure tetragonal phase, with 0 atoms over 0.7 Å from its sites, and 12% of the way to the antipolar phase."}}, "r²SCAN+rVV10_structure_of_the_polar_phase": {"cell_A": [[10.528, -0.001, -0.015], [0.006, 10.1, -0.015], [0.006, -0.001, 10.141]], "fractional_positions": {"Ga": "0.0005 0.9968 0.9934; 0.7751 0.5059 0.7342", "Zr": "0.9862 0.9935 0.4984; 0.0127 0.7612 0.7533; 0.0148 0.7641 0.2418; 0.9789 0.4925 0.9953; 0.9884 0.4948 0.4978; 0.0041 0.2547 0.7514; 0.0164 0.2549 0.2504; 0.7645 0.9903 0.7540; 0.7573 0.9881 0.2562; 0.7367 0.7492 0.9875; 0.7354 0.7574 0.5014; 0.7666 0.4909 0.2531; 0.7290 0.2710 0.9839; 0.7387 0.2650 0.5106; 0.4913 0.9898 0.0027; 0.4856 0.9923 0.5034; 0.5134 0.7516 0.7496; 0.5171 0.7529 0.2494; 0.4785 0.4896 0.0042; 0.4866 0.4917 0.5047; 0.5085 0.2565 0.7498; 0.5220 0.2570 0.2560; 0.2640 0.9907 0.7548; 0.2681 0.9916 0.2508; 0.2372 0.7561 0.0013; 0.2335 0.7584 0.5006; 0.2589 0.4926 0.7505; 0.2645 0.4884 0.2541; 0.2301 0.2528 0.0011; 0.2355 0.2581 0.5040", "O": "0.8618 0.8534 0.8671; 0.8859 0.8604 0.6201; 0.8619 0.8543 0.3686; 0.8961 0.9034 0.1163; 0.9295 0.5971 0.8228; 0.8186 0.5928 0.5698; 0.9346 0.5929 0.3189; 0.8190 0.5949 0.0800; 0.8464 0.3755 0.8611; 0.8908 0.3606 0.6194; 0.8667 0.3568 0.3719; 0.8815 0.3423 0.1145; 0.9118 0.1088 0.8689; 0.8274 0.1022 0.5929; 0.9256 0.0938 0.3245; 0.6131 0.8858 0.8735; 0.6360 0.8957 0.6246; 0.6151 0.8929 0.3736; 0.6465 0.8805 0.1232; 0.6796 0.6450 0.8174; 0.5653 0.6632 0.5680; 0.6822 0.6550 0.3247; 0.5663 0.6545 0.0700; 0.5937 0.3748 0.8879; 0.6408 0.4003 0.6388; 0.6176 0.3923 0.3815; 0.6341 0.3924 0.1283; 0.6719 0.1507 0.8265; 0.5703 0.1620 0.5743; 0.6855 0.1562 0.3360; 0.6079 0.1354 0.0911; 0.3646 0.8559 0.8764; 0.3848 0.8571 0.6264; 0.3654 0.8562 0.3756; 0.3953 0.8577 0.1247; 0.4275 0.5896 0.8243; 0.3174 0.5918 0.5726; 0.4329 0.5877 0.3223; 0.3131 0.5885 0.0769; 0.3506 0.3578 0.8754; 0.3843 0.3593 0.6265; 0.3679 0.3540 0.3781; 0.3865 0.3498 0.1272; 0.4283 0.0930 0.8318; 0.3223 0.0945 0.5797; 0.4356 0.0915 0.3255; 0.3287 0.0939 0.0761; 0.1107 0.8988 0.8826; 0.1356 0.8947 0.6270; 0.1128 0.8928 0.3756; 0.1510 0.8811 0.1318; 0.1799 0.6612 0.8229; 0.0682 0.6594 0.5751; 0.1797 0.6569 0.3228; 0.0619 0.6605 0.0671; 0.1024 0.3879 0.8738; 0.1345 0.3917 0.6253; 0.1174 0.3908 0.3751; 0.1329 0.3894 0.1242; 0.1734 0.1550 0.8243; 0.0692 0.1552 0.5785; 0.1812 0.1547 0.3294; 0.0705 0.1430 0.0820"}}, "run_times": ["one phase's search with PET-MAD, and its r²SCAN+rVV10 relaxations in our DFT code, 3 runs (95 atoms): 657 to 851 s each on 4 vCPUs (AMD EPYC).", "one phase's search with PET-MAD, and its r²SCAN+rVV10 relaxations in our DFT code, 3 runs (95 atoms): 830 to 1,547 s each on 8 vCPUs (AMD EPYC).", "one phase's r²SCAN+rVV10 relaxations in our DFT code as a clamped film, with starts and steps from PET-MAD, 3 runs (95 atoms): 158 to 551 s each on 8 vCPUs (AMD EPYC, Intel Xeon).", "r²SCAN+rVV10 relaxations and responses to fields and strains, for 2 phases, in our DFT code (95 atoms): 2,947 s on 16 vCPUs (Intel Xeon).", "the phases relaxed again in r²SCAN, in our DFT code, with steps from PET-MAD (95 atoms): 148 s on 8 vCPUs (Intel Xeon).", "r²SCAN relaxations and responses to fields and strains, for 2 phases, in our DFT code (95 atoms): 1,640 s on 16 vCPUs (Intel Xeon).", "the phases relaxed again in PBEsol, in our DFT code, with steps from PET-MAD (95 atoms): 116 s on 8 vCPUs (AMD EPYC).", "PBEsol relaxations and responses to fields and strains, for 2 phases, in our DFT code (95 atoms): 550 s on 16 vCPUs (AMD EPYC).", "the phases relaxed again in LDA, in our DFT code, with steps from PET-MAD (95 atoms): 195 s on 8 vCPUs (Intel Xeon).", "LDA relaxations and responses to fields and strains, for 2 phases, in our DFT code (95 atoms): 953 s on 16 vCPUs (Intel Xeon).", "HSE06 single points in our DFT code, with a search for lower electronic states (95 atoms): 576 s on 16 vCPUs (AMD EPYC)."]}